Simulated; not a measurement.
{"formula": "K2PdPtO4", "space_group": "Amm2", "property": "effective masses", "method": {"name": "r²SCAN without spin–orbit coupling or phonons, as the bare bands' conductivity masses, averaged over each edge's carriers at 300 K", "program": "The DFT code and BoltzTraP2 26.3.1"}, "notes": ["A carrier's mass is the harmonic mean over directions.", "The distance to the next band is the least at one k-point, among the states within 0.1 eV of the edge.", "The masses are averaged over magnetic domains.", "Spin–orbit coupling on its heavy atoms can change the masses markedly.", "The moments are held in their order, which a real crystal may have lost at 300 K. Another order, even of nearly the same energy, can halve or double a heavy mass.", "Values are capped at 50 mₑ. A heavier mass is only rough, and the interpolation's noise can make it far too light.", "The remaining notes are on the crystal's structure and ground state.", "The magnetic orders were compared without spin–orbit coupling, which is strong on Pt, and can change which is lowest.", "r²SCAN can choose the wrong magnetic order, or give one to a crystal that really has none."], "caution": "Some of these results are doubtful; see the notes after them.", "structure": {"cell": {"a": 5.959, "b": 4.318, "c": 11.785}, "sites": [["K", "2a", 0, 0, 0], ["K", "2b", 0.5, 0, 0.4069], ["Pd", "2a", 0, 0, 0.7052], ["Pt", "2b", 0.5, 0, 0.6999], ["O", "4c", 0.2484, 0, 0.5935], ["O", "4c", 0.259, 0, 0.8117]], "relaxed_in": "r²SCAN", "starting_structure": "a calculated one from the Open Quantum Materials Database"}, "values": {"electron_mass_mₑ": 26, "electron_masses_by_direction_mₑ": {"along a": 13, "along b": 49, "along c": "over 50"}, "electron_density_of_states_mass_mₑ": 25, "effective_density_of_conduction_states_at_300_K_per_cm3": 3.1e+21, "distance_to_the_next_conduction_band_of_its_spin_eV": 0.0, "hole_mass_mₑ": 12, "hole_masses_by_direction_mₑ": {"along a": 5.8, "along b": 19, "along c": 30}, "hole_density_of_states_mass_mₑ": 8.7, "effective_density_of_valence_states_at_300_K_per_cm3": 6.4e+20, "distance_to_the_next_valence_band_of_its_spin_eV": 0.06}, "ground_state": {"method": "r²SCAN", "program": "dft", "energy_above_hull_meV_per_atom": 54, "magnetic_order": "antiferromagnetic"}, "notes_on_the_results": {"notes": ["Electrons: 13.0 mₑ along a, 49.4 along b and 53 along c, with a harmonic mean of 25.9. Their density-of-states mass, with all bands and valleys, is 25.0 mₑ. At the edge's own wavevector, the next band of its spin lies 0.09 eV higher. Among the states within 0.1 eV of the edge, that vertical distance falls to zero.", "The gap of these bands, 0.59 eV, is well under HSE06's, 1.59, but HSE06 can overstate the gaps of such compounds, so either may be the nearer.", "The real crystal may be a metal, without these band edges.", "The magnetic cell is twice as large as the crystal's primitive cell. That folds the bands, so the next band can be the same one, brought from another wavevector.", "The remaining notes are on the crystal's structure and ground state.", "Without a U, the gap in r²SCAN of a compound with moments on an open d shell can be several times too narrow."], "on_the_method": {"known_error": "We have no test on magnets or on bands as narrow as its electrons' and holes', whose masses depend strongly on the functional, and whose real carriers often hop as small polarons."}}, "run_times": {"this_property": ["r²SCAN single point with band energies, 6 runs (16 atoms, 150 k-points, spin-polarised): from 32 s (bands at 1 k-point) to 2.7 min (bands at 320 k-points) on 16 vCPUs (Intel Xeon), summing to 10 min.", "BoltzTraP2, band interpolation and Boltzmann transport (16 atoms, 12 bands, 590 irreducible k-points): 11 s on 4 vCPUs (AMD EPYC).", "Together these used 2.7 vCPU-hours."]}}